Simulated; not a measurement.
{"formula": "CaCr2O4", "space_group": "Pnma", "property": "magnetic ground state among collinear orders", "method": {"name": "r²SCAN+U (U = 1 eV on Cr)", "program": "dft", "known_error": "On oxides and halides with a U in our tests, it told rightly whether a magnet has a net moment or is an antiferromagnet in 158 of 184, missed measured ordered moments by 0.3 μB on average, and gave an order to 10 of 11 that really have none."}, "notes": ["The moments are spins alone, and a site's is that within a sphere whose radius is about 0.4 of its atom's shortest bond.", "A label such as Cr1 counts that element's sites, in the structure's order.", "In our tests on oxides, the gap in r²SCAN with a U missed measured ones by 0.5 eV on average, and was about as often too wide as too narrow."], "caution": "Some of these results are doubtful; see the notes after them.", "values": {"magnetic_order": "antiferromagnetic", "kind_of_order_is_decided_in_this_method": true, "net_moment_μB_per_formula_unit": 0.0, "site_moments_μB": {"Cr1": [2.42, -2.42], "Cr2": [2.41, -2.41]}, "list_of_orders": [{"order": "the ground state's order (spins opposed in all of the Cr1–Cr1 pairs at 2.99 Å, half at 3.03 Å, half of the Cr1–Cr2 pairs at 3.63 Å, none at 4.88 Å, all at 5.19 Å and all at 5.45 Å)", "energy_meV_per_magnetic_atom": -10.4}, {"order": "spins opposed in all of the Cr1–Cr1 pairs at 2.99 Å, half at 3.03 Å, half of the Cr1–Cr2 pairs at 3.63 Å, none at 4.88 Å, all at 5.19 Å and none at 5.45 Å", "energy_meV_per_magnetic_atom": -10.3}, {"order": "spins opposed in all of the Cr1–Cr1 pairs at 2.99 Å, half at 3.03 Å, half of the Cr1–Cr2 pairs at 3.63 Å, all at 4.88 Å, none at 5.19 Å and all at 5.45 Å", "energy_meV_per_magnetic_atom": -10.2}, {"order": "parallel spins", "energy_meV_per_magnetic_atom": 0}]}, "structure": {"cell": {"a": 9.091, "b": 2.967, "c": 10.64}, "sites": [["Ca", "4c", 0.2403, 0.25, 0.1594], ["Cr", "4c", 0.0596, 0.25, 0.3871], ["Cr", "4c", 0.0836, 0.25, 0.899], ["O", "4c", 0.0827, 0.25, 0.573], ["O", "4c", 0.2977, 0.25, 0.8389], ["O", "4c", 0.3833, 0.25, 0.5251], ["O", "4c", 0.4726, 0.25, 0.2852]], "relaxed_in": "r²SCAN+U (U = 1 eV on Cr)", "starting_structure": "a measured one from the Crystallography Open Database"}, "measured": ["The measured magnetic order is antiferromagnetic, in an incommensurate helical pattern (quoted by Arévalo‐López et al., Advanced Science, 2025).", "A real order can be non-collinear, or repeat over a longer distance than any of the few arrangements that are calculated."], "ground_state": {"method": "r²SCAN+U", "program": "dft", "energy_above_hull_meV_per_atom": 0}, "notes_on_the_results": {"notes": ["By their coarse meshes of k-points, the list's energies can be several meV off.", "Spins are opposed in all of the Cr1–Cr1 pairs at 2.97 Å and in all of the Cr2–Cr2 pairs at 2.97 Å.", "This is the lowest state found from 53 collinear starts. The list's distances and energies, per Cr, are from rougher runs with fewer k-points, on the structure relaxed from parallel spins. With the two compared states relaxed and with the full k-points, this state lies 13.4 meV per Cr below parallel spins. The list leaves out further states, from −10.0 up."]}}